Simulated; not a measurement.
{"series": "Interstitial Cu at the dislocations of GaAs", "what_changes": "the dislocation", "about": "These values are gathered from the members' own records, and the series may have further members that aren't given here. A pair of members is compared in the methods that have both. The methods disagree on it if two put it in opposite orders, each by more than any stated margin, and it's otherwise too close to tell if one is within that margin. Signs are counted likewise. A percentage is null where the mean size is within the margin. Agreement between methods doesn't show that they're right.", "quantities": [{"quantity": "the binding energy at the best place found, with the Fermi level at mid-gap unless a note says otherwise, in eV (positive for attraction)", "methods_and_checks": ["Plane-wave PAW DFT, on periodic arrays of dislocations 1 to 4 nm apart. r²SCAN relaxed the structures, and the other methods are single points. This kind of calculation missed its small check against measurements. In Si, r²SCAN binds neutral O 44% and neutral B 90% more strongly than measured, and neutral Au 53% more weakly, though measurements average over sites. A weaker check of sites, mostly against images of nitride alloys, passed with 9 of 10: in eight cases in GaN, AlN and diamond (four from one experiment) r²SCAN puts the solute on the observed side of the core, as its size alone would, and in GaN it picks the dislocation that gathers more Al, but not the one that gathers more Mg. Binding energies in other hosts, and the charge levels, are unchecked."], "members": [{"member": "30° Shockley partial (As core)", "note": "Its charge is −1 at the core and +1 in the perfect crystal. Its record lists doubts.", "r²SCAN": 1.32, "HSE06": 1.13, "dielectric-dependent r²SCAN hybrid": 1.33}, {"member": "30° Shockley partial (Ga core)", "note": "Its charge is +1 at the core and +1 in the perfect crystal. Its record lists doubts.", "r²SCAN": 0.65, "HSE06": 0.66, "dielectric-dependent r²SCAN hybrid": 0.65}, {"member": "90° Shockley partial (As core; double period)", "note": "Its charge is −1 at the core and +1 in the perfect crystal. Its record lists doubts."}, {"member": "90° Shockley partial (Ga core; double period)", "note": "Its charge is +1 at the core and +1 in the perfect crystal. Its record lists doubts.", "r²SCAN": 0.98, "HSE06": 0.88, "dielectric-dependent r²SCAN hybrid": 0.97}, {"member": "Frank partial of vacancy type (As core)", "note": "Its charge is +1 at the core and +1 in the perfect crystal. Its Fermi level is 58% of the way up the gap. Its record lists doubts.", "r²SCAN": 1.61, "HSE06": 1.52, "dielectric-dependent r²SCAN hybrid": 1.63}, {"member": "Frank partial of vacancy type (Ga core)", "note": "Its charge is +1 at the core and +1 in the perfect crystal. Its record lists doubts.", "r²SCAN": 0.72, "HSE06": 0.62, "dielectric-dependent r²SCAN hybrid": 0.69}, {"member": "Lomer edge dislocation (As core)", "note": "Its charge is −1 at the core and +1 in the perfect crystal. Its Fermi level is 47% of the way up the gap. In r²SCAN the clean cell would itself take up charge at that Fermi level, so the neutral line isn't the true reference there. Its record lists other doubts."}, {"member": "Lomer edge dislocation (Ga core)", "note": "Its charge is +1 at the core and +1 in the perfect crystal. Its Fermi level is 47% of the way up the gap. In r²SCAN the clean cell would itself take up charge at that Fermi level, so the neutral line isn't the true reference there. Its record lists other doubts.", "r²SCAN": 0.88, "HSE06": 0.81, "dielectric-dependent r²SCAN hybrid": 0.89}, {"member": "perfect screw dislocation (glide set)", "note": "Its charge is +1 at the core and +1 in the perfect crystal. Its record lists doubts.", "r²SCAN": 0.96, "HSE06": 0.84, "dielectric-dependent r²SCAN hybrid": 1.0}, {"member": "perfect 60° dislocation (As core)", "note": "Its charge is +1 at the core and +1 in the perfect crystal. Its record lists doubts.", "r²SCAN": 1.33, "HSE06": 1.2, "dielectric-dependent r²SCAN hybrid": 1.32}, {"member": "perfect 60° dislocation (Ga core)", "note": "Its charge is −1 at the core and +1 in the perfect crystal. Its record lists doubts.", "r²SCAN": 0.6, "HSE06": 0.4, "dielectric-dependent r²SCAN hybrid": 0.53}]}]}